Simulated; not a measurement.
{"formula": "BaAu2S2", "space_group": "I4_1/amd", "property": "Raman spectrum", "method": {"name": "harmonic modes at Γ, from force constants by displacements in r²SCAN+rVV10, and Born charges and Raman tensors by perturbation theory in r²SCAN, with Placzek's formula for a powder's areas at 532 nm and 300 K, off resonance", "program": "The DFT code, with our own scripts for the modes, their symmetries and their areas", "known_error": "In our tests on 40 insulators, half of 110 measured Raman lines were met within 1.4%, and nine in ten within 7%; the line of largest area was the one that is measured strongest in 8 of 10 crystals (whose spectra we took from memory), and no efficiency was set against a measured one."}, "notes": ["Strongest means of largest area. Widths aren't calculated, and a narrow line may stand taller.", "Only a few kinds of bond are examined in naming a mode's motion, so it may also stretch others.", "The values leave out spin–orbit coupling.", "The remaining notes are on the crystal's structure and ground state.", "The gap in r²SCAN+rVV10 is typically 20 to 30% too narrow, by our tests."], "caution": "Some of these results are doubtful; see the notes after them.", "structure": {"origin_choice": 2, "cell": {"a": 6.411, "c": 12.801}, "sites": [["Ba", "4a", 0, 0.75, 0.125], ["Au", "8d", 0, 0, 0.5], ["S", "8e", 0, 0.25, 0.1201]], "relaxed_in": "r²SCAN+rVV10", "starting_structure": "a measured one from the Crystallography Open Database"}, "values": {"lines_allowed_by_symmetry": 6, "strongest_line_cm-1": 347, "strongest_line_percent_of_area": 68, "strongest_line_efficiency_1e-9_per_cm_per_sr": 350, "total_efficiency_1e-9_per_cm_per_sr": 510, "lines": [{"frequency_cm-1": 45, "symmetry": "Eg", "area_percent_of_strongest": null, "kinetic_energy_and_motion": "Ba 81%, S 19%"}, {"frequency_cm-1": 97, "symmetry": "B1g", "area_percent_of_strongest": "<1", "kinetic_energy_and_motion": "Ba 99%"}, {"frequency_cm-1": 174, "symmetry": "Eg", "area_percent_of_strongest": 30, "kinetic_energy_and_motion": "S 81%, Ba 19%"}, {"frequency_cm-1": 310, "symmetry": "Eg", "area_percent_of_strongest": 15, "kinetic_energy_and_motion": "S 100%; stretches Au–S"}, {"frequency_cm-1": 347, "symmetry": "A1g", "area_percent_of_strongest": 100, "kinetic_energy_and_motion": "S 100%; stretches Au–S"}, {"frequency_cm-1": 355, "symmetry": "B1g", "area_percent_of_strongest": "<1", "kinetic_energy_and_motion": "S 99%; stretches Au–S"}], "optical_modes_by_where_symmetry_allows_them": {"Raman": "A1g + 2B1g + 3Eg", "infrared": "3A2u + 5Eu", "neither Raman nor infrared": "A1u + B1u + 3B2u"}, "mean_electronic_permittivity": 5.95}, "ground_state": {"method": "r²SCAN+rVV10", "program": "dft", "energy_above_hull_meV_per_atom": 0, "magnetic_order": "none"}, "notes_on_the_results": {"notes": ["Its lines under 50 cm⁻¹ aren't counted among the strongest, in the shares or in the efficiencies. They lie close to the laser's own line, and their areas go nearly as the inverse square of an unsure frequency. As calculated, and in percent of the strongest line above 50 cm⁻¹, the area is 19 at 45 cm⁻¹.", "In the vibration at 347 cm⁻¹, with the largest move of an atom taken as 0.1 Å, the first-order changes of length include +0.07 Å for Au–S (2.31 Å long) and −0.10 to 0.00 Å for Ba–S (3.14 to 3.21 Å long, and changing most at 3.14).", "With a least direct gap of only 1.79 eV in r²SCAN+rVV10, the Raman strengths are rough, and in our test a gap of 1.2 eV gave ZnO the wrong strongest line. They grow fast as a gap narrows, so any error in the gap shows in them, and a laser of 2.33 eV that is near the real gap, or above it, gives other strengths, by resonance.", "In its harmonic spectrum, by frozen waves, a mode at Γ or on the zone's boundary is too soft, beside the calculation's noise, to be sure of its frequency or that it's real."]}, "run_times": {"this_property": ["r²SCAN+rVV10 finite-difference Γ-point phonons with their ground state (10 atoms, 75 k-points): 33 s on 16 vCPUs (AMD EPYC).", "r²SCAN DFPT permittivity and Born charges with their ground state (10 atoms, 75 k-points, further k-points of its own for the field's response): 20 s on 16 vCPUs (AMD EPYC).", "r²SCAN DFPT Raman tensors and χ⁽²⁾ with their ground state (10 atoms, 4×4×4 k-mesh, 6×6×6 k-mesh for the density and further k-points of its own for the field's response): 2.0 min on 16 vCPUs (Intel Xeon).", "Together these used 46 vCPU-minutes."]}}